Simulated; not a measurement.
{"formula": "MoSe2", "space_group": "P6_3/mmc", "property": "relaxed structure and ground state", "method": {"name": "PBE0", "program": "dft", "in_general": "The crystal is relaxed with density functional theory in a plane-wave PAW code, using PBE0, a hybrid functional with a quarter of exact exchange, with spin. DFT starts from a learned potential's guess (PET-MAD or PET-OMat) where that lies near the starting structure, and from the starting structure too where the guess goes far. A few collinear magnetic orders are tried wherever a moment survives, and the relaxation keeps the starting symmetry unless such an order lowers it. All this is at 0 K, for perfectly ordered crystals, without zero-point energy, spin–orbit coupling, a Hubbard U or long-range dispersion forces. Here r²SCAN relaxes each crystal first and searches its magnetic orders. PBE0 then relaxes it again on a coarser k-mesh, and its energy is corrected to the usual mesh by the change that r²SCAN shows between the two. In HSE06, where we tested it, that leaves an error of about 2 meV per atom in an insulator, and up to 20 in a metal. Where both functionals give a crystal no moments and a gap of over 0.15 eV, and r²SCAN shows that the coarser mesh displaces its structure, that is corrected in the same way."}, "structure": {"cell": {"a": 3.28, "c": 14.578}, "sites": [["Mo", "2c", "1/3", "2/3", 0.25], ["Se", "4f", "1/3", "2/3", 0.6367]], "relaxed_in": "PBE0", "starting_structure": "a calculated one from the Materials Project", "before_relaxation": {"space_group": "P6_3/mmc", "cell": {"a": 3.322, "c": 13.543}, "sites": [["Mo", "2c", "1/3", "2/3", 0.25], ["Se", "4f", "1/3", "2/3", 0.6278]]}}, "values": {"volume_Å3_per_atom": 22.64, "density_g_per_cm3": 6.21, "formation_energy_eV_per_atom": -0.765, "band_gap_eV": 2.56, "least_direct_gap_eV": 2.56, "magnetic_order": "none"}, "measured": ["Measured at an unlisted temperature: a = 3.288 Å and c = 12.900 Å (James and Lavik, Acta Crystallographica 16, 1183, 1963; COD 2310945). The relaxed volume is 12.5% larger. Only the cell is compared, since that entry's coordinates are uncertain."], "notes_on_the_results": {"notes": ["Relaxed MoSe₂: space group P6_3/mmc, 6 atoms in the primitive cell, 22.64 Å³ per atom, 6.21 g/cm³", "Neighbours: Mo has 6 Se at 2.51 Å and 6 Mo at 3.28 Å [MoSe₆ trigonal prism]. Se has 3 Mo at 2.51 Å.", "The strongest bonds, judged by their lengths, form layers, and the shortest contact between those is Se–Se at 4.41 Å.", "Formation energy: −0.765 eV per atom, from bcc Mo (space group Im-3m) and trigonal Se (space group P3_121).", "Magnetism: no moments.", "r²SCAN had relaxed the crystal to 21.71 Å³ per atom.", "Band gap (PBE0): 2.56 eV, direct, at K. On this structure r²SCAN's gap is 1.52 eV, from Γ to a point near k = (0.18, 0.18, 0), and its least direct gap is 1.60 eV. Here k is in the reciprocal axes of the conventional cell."]}, "run_times": {"this_calculation": ["r²SCAN single point, 3 runs (6 atoms): from 9 s (98 k-points, spin-polarised) to 25 s (576 k-points) on 4 vCPUs (Intel Xeon), summing to 45 s.", "r²SCAN relaxation, 2 runs (6 atoms): 22 s (363 k-points, 4 steps) and 27 s (98 k-points, 8 steps) on 4 vCPUs (Intel Xeon).", "PBE0 relaxation, 2 runs (6 atoms, 72 k-points): 30 s (2 steps) and 1.9 min (10 steps) on 16 vCPUs (Intel Xeon).", "r²SCAN single point with band energies, 3 runs (6 atoms, 98 k-points): from 9 s (bands at 67 k-points) to 15 s (bands at 33 k-points) on 4 vCPUs (Intel Xeon), summing to 34 s.", "PBE0 single point with band energies (6 atoms, 98 k-points, bands at 2 k-points): 26 s on 16 vCPUs (Intel Xeon).", "Together these used 54 vCPU-minutes."]}}